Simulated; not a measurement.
{"subject": "A step of wet etching: the In–O bond of In(OH)₂(H₂O)–OIn(OH)₂(H₂O), attacked in water by two HF, with 3 further water molecules", "context": "The cluster is a free molecule that stands for one site of In₂O₃, with no lattice to hold it. A metal starts with at most four neighbours here, fewer than it has in many solids, and so may react far more easily than its film. Its levels include its uptake of water, which is taken to be fast, so they aren't like for like with a nonmetal's. It can take up only the case's own few waters, which it shares with any second metal, so it may still have too few. The etchant is met in concentrated HF. Clusters and etchants are crossed systematically, so this needn't be a workable etch, and one step's rate isn't a film's etch rate.", "cluster_smiles": "[OH][In]([OH])(<-[OH2])[O:2][In:1]([OH])([OH])<-[OH2]", "etchant_smiles": "[FH:3].F", "numbered_atoms": "1 is the centre, 2 leaves it, and 3 or an atom like it attacks. Protons on N, O, S and halogens are free to move, so the names are of the starting forms.", "total_charge": 0, "method": {"search": "A learned potential (OrbMol-v2), with a correction for the solvent that we fitted to DFT, searched at random for the complexes, intermediates and saddles, with protons passing directly or by way of the other molecules. It kept only paths on which the named etchant breaks the named bond, though a water may bind the centre too, and which leave the cluster's other bonds whole. So an attack by another of the molecules, on another bond or on a capping group may be faster. It also left out structures with a further bridge to a metal, which can be much lower. Most of that search ran on a quicker network that we taught to copy the potential, which then refined the lowest. A second search tried more of the waters on each metal, and other ways of sharing them and their protons, at the minima and saddles of the likelier paths, and a third did so again at those that then seemed to decide the barrier. DFT converged those that seemed clearly lower, and ωB97M-V chose among them. B3LYP-D4 binds each of a metal's ligands about 10 kJ/mol more weakly than ωB97M-V. That, and its liking for H₃O⁺, were then allowed for in choosing those forms, the paths and the side wells. All structures are closed shells, so no path by way of radicals, or of the solid's own electrons and holes, was searched.", "structures_and_vibrations": "B3LYP-D4 in PySCF, in a C-PCM continuum of water with SMD's radii (but at least 2 Å for metals), then converged the lowest candidates, followed each saddle downhill to both its ends by relaxations in short steps, and gave the vibrations, by differences of its forces. Its basis is def2-SVP on H to F, and def2-TZVP on heavier atoms without the main groups' f functions, with diffuse functions on N, chalcogens and halogens. Every structure, vibration and energy here is from DFT or beyond. ", "energies": "Final energies are single points by PySCF, in the def2-TZVPD basis with density fitting, in SMD's continuum of water at 25 °C, with SMD18's radii for Br and I and at least 2 Å for each metal. Elements past Kr have def2's scalar-relativistic core potentials, and there is no other relativity, no spin–orbit coupling and no counterpoise correction. The second continuum is C-PCM, with 1.2 times the van der Waals radii (1.32 Å for H, and at least 2.4 Å for metals) and no surface tensions. The values in a vacuum are on the same structures. There most ions with two or more negative charges don't bind their last electrons, which only the basis holds in. CCSD(T) is a composite estimate of its basis limit in a vacuum, with ωB97M-V's solvation energy added: Hartree–Fock in quadruple zeta, MP2's correlation extrapolated from triple and quadruple zeta (both by PySCF), and Psi4's DLPNO-CCSD(T) less its local MP2 in triple zeta, with its normal cut-offs, but for a tight one on pairs and looser ones on triples. The bases are jun-cc-pV(n+d)Z for H, B to F and Al to Cl, cc-pwCVnZ for the d block, and aug-cc-pwCVnZ less its highest diffuse shell for the heavier p block, with core potentials from Cu on. The d block's outer cores and the heavier p block's d shells are correlated, and other cores are frozen. On 14 small reactions of ours, the local approximation was 0.014 eV (0.6% of their mean size) from canonical CCSD(T) on average, and at most 0.04 eV (3%), and bound every complex a little too weakly.", "charges_and_bond_orders": "Charges, Wiberg's bond orders (both in intrinsic atomic orbitals) and frontier levels are ωB97M-V's in SMD. Atoms are numbered by their lines in that point's own structure, and angles are in degrees.", "free_energies": "A free energy adds to each method's energy the zero-point and thermal terms of a rigid rotor and harmonic oscillator, with Grimme's free-rotor entropy for soft modes, at 1 mol/L. Each state is the lowest arrangement that was found for it, with no symmetry number or entropy of conformers, so values are for one bond. Changes of conformer and of hydrogen bonds, the moves of protons away from an intermediate's centre or within the reactants' and products' complexes, and a metal's uptake of water are all taken to be fast.", "barriers_and_rates": "The barrier is the largest rise in free energy along the path, from the separate reactants, their complex, or any intermediate that is reached before that rise's top. B3LYP-D4, with estimated thermal terms, judges which minima off the path are so reached. But where such a minimum seemed deep enough to raise the barrier, and its way in lay within about 30 kJ/mol of that top, ωB97M-V at 25 °C settles it for all methods. Every method's barrier is along the path that is lowest by ωB97M-V, which needn't be its own lowest. Rates are Eyring's, with no tunnelling or recrossing. The continuum is that of pure water at 25 °C at every temperature, which is a rough stand-in for a hot or concentrated bath, and its own entropy is counted in the energy. Bringing molecules together costs a gas's entropy here, so a barrier from the separate reactants probably grows too fast with temperature, by roughly 15 kJ/mol in 100 K, and these rates give no reliable activation energy."}, "known_errors": "These calculations missed their check against measurements, in every method. On 31 measured rates of molecules in water, ωB97M-V's barriers are 13 kJ/mol (17%) off on average, which is over a hundredfold in rate. It orders 49 of 53 clearly different pairs of molecules' rates rightly, but its differences are about as far off as the measured ones are large. Against 19 etch rates of Si, Ge and their compounds, each taken as one site's barrier, it's 27 kJ/mol (30%) off, and orders only 16 of 21 clear pairs rightly, so it doesn't predict selectivities. Its 22 activation energies are 30 kJ/mol (51%) too low on average. No molecule tested an oxidation, fluoride's attack on Si, or any bond of Si or Ge but Si–O, and nothing tested HfO₂, ZrO₂, a low-k film or any III–V compound but AlN. For metals, ωB97M-V's barriers are 15 kJ/mol (29%) too low on average for eight exchanges on dissolved Al and Ga. Against nine etch rates of metals' oxides they are 44 (54%) too low, and order only 8 of 14 clear pairs rightly. In our own tests, three new searches in place of the one, with an earlier and less thorough way of following them up, moved 102 barriers by 4 kJ/mol (6%) on average, 13 of them by over 10, and by at most 26. Converging and vibrating the structures again in a triple-zeta basis on every atom moved 21 smaller cases' barriers by 1.2 kJ/mol (1.4%) on average, and by at most 4. The forces leave out the grid's response. Adding it, on a finer grid, moved 34 structures' free energies by 0.3 kJ/mol on average (0.4% of a typical barrier), and by at most 3.", "separate_reactants": {"about": "The zero of every level is the cluster alone at 1 mol/L, and the etchant together with its waters at 1 mol/L, each in the continuum. That leaves out the coming together of HF and HF from a dilute bath, whose free energy is +4 kJ/mol by ωB97M-V at 1 mol/L, from three waters round each. The cluster's form has OH(In) and OH(In)(In) in place of the named form's O(In)(In) and OH₂(In), since none was found that is clearly lower by ωB97M-V. Its metal has taken up no more water there, so the other levels include any that it then binds.", "cluster": {"centre": "In6", "centre's_charge": 1.66, "centre's_neighbours": [{"atoms": "In6–O5", "group": "OH(In), which leaves", "length_ang": 2.16, "bond_order": 0.38, "charge": -0.91, "hydrogen_bonds_accepted": 0}, {"atoms": "In6–O7", "group": "OH", "length_ang": 2.063, "bond_order": 0.56, "charge": -0.96, "hydrogen_bonds_accepted": 1, "angle_from_the_leaving_atom": 94}, {"atoms": "In6–O8", "group": "OH", "length_ang": 2.091, "bond_order": 0.5, "charge": -0.92, "hydrogen_bonds_accepted": 1, "angle_from_the_leaving_atom": 99}, {"atoms": "In6–O9", "group": "OH", "length_ang": 2.041, "bond_order": 0.64, "charge": -0.98, "hydrogen_bonds_accepted": 0, "angle_from_the_leaving_atom": 112}], "highest_filled_eV": -10.6, "lowest_empty_eV": -0.136}, "etchant_with_its_waters": {"molecules": "2 HF + 3 H₂O", "highest_filled_eV": -11.835}}, "mechanism": "binding first: the metal takes a new group, beside its waters or in place of one, and the bond breaks afterwards", "lowest_path_found": [{"point": "the reactants' complex", "molecules": "In₂H₁₆O₁₀²⁺ + 2 F⁻", "free_energy_at_25_C_kJ_per_mol": {"ωB97M-V": -99.0, "PBE0-D3(BJ)": -83.5, "r²SCAN-D4": -108.9, "LC-ωPBE-D3(BJ)": -93.8, "ωB97M-V in C-PCM": -115.6}, "energy_without_thermal_terms_by_ωB97M-V_kJ_per_mol": -187.6, "centre": "In6", "centre's_charge": 1.61, "centre's_neighbours": [{"atoms": "In6–O5", "group": "OH(In), which leaves", "length_ang": 2.165, "bond_order": 0.38, "charge": -0.9, "hydrogen_bonds_accepted": 0}, {"atoms": "In6–O7", "group": "OH₂", "length_ang": 2.237, "bond_order": 0.31, "charge": -0.76, "hydrogen_bonds_accepted": 0, "angle_from_the_leaving_atom": 92}, {"atoms": "In6–O8", "group": "OH₂", "length_ang": 2.259, "bond_order": 0.29, "charge": -0.74, "hydrogen_bonds_accepted": 0, "angle_from_the_leaving_atom": 84}, {"atoms": "In6–O9", "group": "OH", "length_ang": 2.099, "bond_order": 0.49, "charge": -0.92, "hydrogen_bonds_accepted": 1, "angle_from_the_leaving_atom": 90}, {"atoms": "In6–O12", "group": "OH₂", "length_ang": 2.232, "bond_order": 0.32, "charge": -0.75, "hydrogen_bonds_accepted": 0, "angle_from_the_leaving_atom": 171}, {"atoms": "In6–O14", "group": "OH₂", "length_ang": 2.242, "bond_order": 0.31, "charge": -0.77, "hydrogen_bonds_accepted": 0, "angle_from_the_leaving_atom": 93}]}, {"point": "saddle 1", "what": "Between the two ends of its descents, In6–F10 forms.", "unstable_mode_per_cm": "95i", "that_mode_mostly_changes": ["In6–F10"], "free_energy_at_25_C_kJ_per_mol": {"ωB97M-V": -82.7, "PBE0-D3(BJ)": -60.7, "r²SCAN-D4": -90.0, "LC-ωPBE-D3(BJ)": -72.7, "ωB97M-V in C-PCM": -102.1}, "energy_without_thermal_terms_by_ωB97M-V_kJ_per_mol": -160.4, "centre": "In6", "centre's_charge": 1.6, "centre's_neighbours": [{"atoms": "In6–O5", "group": "OH(In), which leaves", "length_ang": 2.154, "bond_order": 0.39, "charge": -0.9, "hydrogen_bonds_accepted": 0}, {"atoms": "In6–O8", "group": "OH", "length_ang": 2.09, "bond_order": 0.5, "charge": -0.91, "hydrogen_bonds_accepted": 1, "angle_from_the_leaving_atom": 90}, {"atoms": "In6–O9", "group": "OH₂", "length_ang": 2.299, "bond_order": 0.26, "charge": -0.74, "hydrogen_bonds_accepted": 0, "angle_from_the_leaving_atom": 154}, {"atoms": "In6–F10", "group": "F", "length_ang": 2.797, "bond_order": 0.09, "charge": -0.69, "hydrogen_bonds_accepted": 3, "angle_from_the_leaving_atom": 95}, {"atoms": "In6–O12", "group": "OH", "length_ang": 2.062, "bond_order": 0.59, "charge": -1.0, "hydrogen_bonds_accepted": 0, "angle_from_the_leaving_atom": 106}, {"atoms": "In6–O14", "group": "OH₂", "length_ang": 2.249, "bond_order": 0.3, "charge": -0.76, "hydrogen_bonds_accepted": 0, "angle_from_the_leaving_atom": 85}], "other_imaginary_modes_counted_as_real_per_cm": ["27i"]}, {"point": "intermediate 1", "what": "an intermediate with the bond whole, and a new group other than water on the metal", "molecules": "In₂H₁₆O₁₀F⁺ + F⁻", "free_energy_at_25_C_kJ_per_mol": {"ωB97M-V": -117.0, "PBE0-D3(BJ)": -91.2, "r²SCAN-D4": -124.1, "LC-ωPBE-D3(BJ)": -107.2, "ωB97M-V in C-PCM": -145.3}, "energy_without_thermal_terms_by_ωB97M-V_kJ_per_mol": -190.8, "centre": "In6", "centre's_charge": 1.59, "centre's_neighbours": [{"atoms": "In6–O5", "group": "OH(In), which leaves", "length_ang": 2.171, "bond_order": 0.36, "charge": -0.92, "hydrogen_bonds_accepted": 0}, {"atoms": "In6–O7", "group": "OH₂", "length_ang": 2.347, "bond_order": 0.23, "charge": -0.72, "hydrogen_bonds_accepted": 0, "angle_from_the_leaving_atom": 82}, {"atoms": "In6–O8", "group": "OH", "length_ang": 2.13, "bond_order": 0.44, "charge": -0.93, "hydrogen_bonds_accepted": 1, "angle_from_the_leaving_atom": 88}, {"atoms": "In6–O9", "group": "OH", "length_ang": 2.134, "bond_order": 0.43, "charge": -0.92, "hydrogen_bonds_accepted": 1, "angle_from_the_leaving_atom": 99}, {"atoms": "In6–F10", "group": "F", "length_ang": 2.078, "bond_order": 0.43, "charge": -0.73, "hydrogen_bonds_accepted": 0, "angle_from_the_leaving_atom": 162}, {"atoms": "In6–O12", "group": "OH₂", "length_ang": 2.306, "bond_order": 0.27, "charge": -0.75, "hydrogen_bonds_accepted": 0, "angle_from_the_leaving_atom": 84}]}, {"point": "saddle 2", "what": "Between the two ends of its descents, In6–F10 forms.", "unstable_mode_per_cm": "76i", "that_mode_mostly_changes": ["In6–F10"], "free_energy_at_25_C_kJ_per_mol": {"ωB97M-V": -86.2, "PBE0-D3(BJ)": -62.9, "r²SCAN-D4": -90.8, "LC-ωPBE-D3(BJ)": -76.0, "ωB97M-V in C-PCM": -102.9}, "energy_without_thermal_terms_by_ωB97M-V_kJ_per_mol": -167.2, "centre": "In6", "centre's_charge": 1.61, "centre's_neighbours": [{"atoms": "In6–O5", "group": "OH(In), which leaves", "length_ang": 2.105, "bond_order": 0.43, "charge": -0.89, "hydrogen_bonds_accepted": 0}, {"atoms": "In6–O9", "group": "OH₂", "length_ang": 2.319, "bond_order": 0.26, "charge": -0.73, "hydrogen_bonds_accepted": 0, "angle_from_the_leaving_atom": 85}, {"atoms": "In6–F10", "group": "F", "length_ang": 2.993, "bond_order": 0.07, "charge": -0.67, "hydrogen_bonds_accepted": 3, "angle_from_the_leaving_atom": 83}, {"atoms": "In6–F11", "group": "F", "length_ang": 2.05, "bond_order": 0.45, "charge": -0.72, "hydrogen_bonds_accepted": 0, "angle_from_the_leaving_atom": 104}, {"atoms": "In6–O12", "group": "OH", "length_ang": 2.047, "bond_order": 0.61, "charge": -1.01, "hydrogen_bonds_accepted": 0, "angle_from_the_leaving_atom": 145}, {"atoms": "In6–O13", "group": "OH₂", "length_ang": 2.238, "bond_order": 0.3, "charge": -0.76, "hydrogen_bonds_accepted": 0, "angle_from_the_leaving_atom": 86}]}, {"point": "intermediate 2", "what": "an intermediate with the bond whole, and a new group other than water on the metal", "molecules": "In₂H₁₂O₈F₂ + 2 H₂O", "free_energy_at_25_C_kJ_per_mol": {"ωB97M-V": -127.5, "PBE0-D3(BJ)": -107.2, "r²SCAN-D4": -132.9, "LC-ωPBE-D3(BJ)": -119.2, "ωB97M-V in C-PCM": -152.2}, "energy_without_thermal_terms_by_ωB97M-V_kJ_per_mol": -208.7, "centre": "In6", "centre's_charge": 1.61, "centre's_neighbours": [{"atoms": "In6–O5", "group": "OH(In), which leaves", "length_ang": 2.183, "bond_order": 0.35, "charge": -0.9, "hydrogen_bonds_accepted": 0}, {"atoms": "In6–O7", "group": "OH", "length_ang": 2.143, "bond_order": 0.41, "charge": -0.88, "hydrogen_bonds_accepted": 2, "angle_from_the_leaving_atom": 85}, {"atoms": "In6–O9", "group": "OH₂", "length_ang": 2.255, "bond_order": 0.29, "charge": -0.75, "hydrogen_bonds_accepted": 0, "angle_from_the_leaving_atom": 95}, {"atoms": "In6–F10", "group": "F", "length_ang": 2.105, "bond_order": 0.38, "charge": -0.68, "hydrogen_bonds_accepted": 1, "angle_from_the_leaving_atom": 87}, {"atoms": "In6–F11", "group": "F", "length_ang": 2.074, "bond_order": 0.44, "charge": -0.73, "hydrogen_bonds_accepted": 0, "angle_from_the_leaving_atom": 175}, {"atoms": "In6–O14", "group": "OH₂", "length_ang": 2.293, "bond_order": 0.27, "charge": -0.74, "hydrogen_bonds_accepted": 0, "angle_from_the_leaving_atom": 86}]}, {"point": "saddle 3", "what": "Between the two ends of its descents, In6–O5 breaks.", "unstable_mode_per_cm": "90i", "that_mode_mostly_changes": ["O5–In6"], "free_energy_at_25_C_kJ_per_mol": {"ωB97M-V": -85.1, "PBE0-D3(BJ)": -71.6, "r²SCAN-D4": -93.4, "LC-ωPBE-D3(BJ)": -80.1, "ωB97M-V in C-PCM": -103.8}, "energy_without_thermal_terms_by_ωB97M-V_kJ_per_mol": -164.6, "centre": "In6", "centre's_charge": 1.66, "centre's_neighbours": [{"atoms": "In6–O5", "group": "OH(In), which leaves", "length_ang": 3.208, "bond_order": 0.05, "charge": -0.92, "hydrogen_bonds_accepted": 1}, {"atoms": "In6–O7", "group": "OH", "length_ang": 2.069, "bond_order": 0.53, "charge": -0.91, "hydrogen_bonds_accepted": 1, "angle_from_the_leaving_atom": 80}, {"atoms": "In6–O9", "group": "OH₂", "length_ang": 2.203, "bond_order": 0.34, "charge": -0.76, "hydrogen_bonds_accepted": 0, "angle_from_the_leaving_atom": 94}, {"atoms": "In6–F10", "group": "F", "length_ang": 2.077, "bond_order": 0.39, "charge": -0.65, "hydrogen_bonds_accepted": 2, "angle_from_the_leaving_atom": 60}, {"atoms": "In6–F11", "group": "F", "length_ang": 2.041, "bond_order": 0.47, "charge": -0.71, "hydrogen_bonds_accepted": 0, "angle_from_the_leaving_atom": 162}, {"atoms": "In6–O14", "group": "OH₂", "length_ang": 2.244, "bond_order": 0.31, "charge": -0.74, "hydrogen_bonds_accepted": 0, "angle_from_the_leaving_atom": 81}]}, {"point": "the products' complex", "molecules": "InH₁₀O₆⁺ + InH₆O₄F₂⁻", "free_energy_at_25_C_kJ_per_mol": {"ωB97M-V": -98.0, "PBE0-D3(BJ)": -70.4, "r²SCAN-D4": -103.8, "LC-ωPBE-D3(BJ)": -88.8, "ωB97M-V in C-PCM": -126.5}, "energy_without_thermal_terms_by_ωB97M-V_kJ_per_mol": -156.9, "centre": "In6", "centre's_charge": 1.6, "centre's_neighbours": [{"atoms": "In6–O5", "group": "OH₂(In), which leaves", "length_ang": 3.933, "bond_order": 0, "charge": -0.77, "hydrogen_bonds_accepted": 0}, {"atoms": "In6–O7", "group": "OH₂", "length_ang": 2.362, "bond_order": 0.23, "charge": -0.72, "hydrogen_bonds_accepted": 0}, {"atoms": "In6–O8", "group": "OH", "length_ang": 2.132, "bond_order": 0.42, "charge": -0.92, "hydrogen_bonds_accepted": 1}, {"atoms": "In6–O9", "group": "OH₂", "length_ang": 2.268, "bond_order": 0.28, "charge": -0.77, "hydrogen_bonds_accepted": 0}, {"atoms": "In6–F10", "group": "F", "length_ang": 2.086, "bond_order": 0.41, "charge": -0.74, "hydrogen_bonds_accepted": 0}, {"atoms": "In6–F11", "group": "F", "length_ang": 2.094, "bond_order": 0.41, "charge": -0.74, "hydrogen_bonds_accepted": 0}, {"atoms": "In6–O14", "group": "OH", "length_ang": 2.135, "bond_order": 0.43, "charge": -0.92, "hydrogen_bonds_accepted": 1}], "imaginary_modes_counted_as_real_per_cm": ["52i"]}], "barrier": {"at_25_C_kJ_per_mol": {"ωB97M-V": 42.4, "PBE0-D3(BJ)": 36.8, "r²SCAN-D4": 39.5, "LC-ωPBE-D3(BJ)": 39.1, "ωB97M-V in C-PCM": 48.4}, "range_over_the_methods_kJ_per_mol": 11.6, "that_range_as_percent_of_ωB97M-V's_barrier": 27, "by_ωB97M-V_it_runs": "from intermediate 2 to saddle 3", "its_parts_by_ωB97M-V_kJ_per_mol": {"energy_in_a_vacuum": 33.7, "the_continuum": 10.3, "zero_point_energy": -3.1, "thermal_enthalpy": -1.7, "minus_T_times_entropy": 3.2}, "the_same_rise_by_the_structures'_B3LYP-D4_kJ_per_mol": 39.2}, "rates": [{"celsius": 25, "barrier_by_ωB97M-V_kJ_per_mol": 42.4, "log10_of_the_rate_per_second_with_1_mol_per_L_of_etchant_with_its_parts_together": {"ωB97M-V": 5.4, "PBE0-D3(BJ)": 6.4, "r²SCAN-D4": 5.9, "LC-ωPBE-D3(BJ)": 6.0, "ωB97M-V in C-PCM": 4.3}}, {"celsius": 80, "barrier_by_ωB97M-V_kJ_per_mol": 43.3, "log10_of_the_rate_per_second_with_1_mol_per_L_of_etchant_with_its_parts_together": {"ωB97M-V": 6.5, "PBE0-D3(BJ)": 7.5, "r²SCAN-D4": 6.9, "LC-ωPBE-D3(BJ)": 7.0, "ωB97M-V in C-PCM": 5.6}}], "another_path": {"mechanism": "binding first: the metal takes a new group, beside its waters or in place of one, and the bond breaks afterwards", "points": ["the reactants' complex", "saddle 1", "intermediate 1", "saddle 2", "intermediate 2", {"point": "saddle 4", "what": "Between the two ends of its descents, H21 moves from O9 to O12 and H29 moves from O12 to O5.", "unstable_mode_per_cm": "926i", "that_mode_mostly_changes": ["O12–H29", "O5–H29", "O9–H21"], "free_energy_at_25_C_kJ_per_mol": {"ωB97M-V": -81.1, "PBE0-D3(BJ)": -62.3, "r²SCAN-D4": -98.9, "LC-ωPBE-D3(BJ)": -75.8, "ωB97M-V in C-PCM": -106.1}, "energy_without_thermal_terms_by_ωB97M-V_kJ_per_mol": -138.5, "centre": "In6", "centre's_charge": 1.6, "centre's_neighbours": [{"atoms": "In6–O5", "group": "OH₂(In), which leaves", "length_ang": 2.369, "bond_order": 0.22, "charge": -0.77, "hydrogen_bonds_accepted": 0}, {"atoms": "In6–O7", "group": "OH₂", "length_ang": 2.266, "bond_order": 0.28, "charge": -0.76, "hydrogen_bonds_accepted": 0, "angle_from_the_leaving_atom": 86}, {"atoms": "In6–O9", "group": "OH", "length_ang": 2.173, "bond_order": 0.4, "charge": -0.9, "hydrogen_bonds_accepted": 1, "angle_from_the_leaving_atom": 86}, {"atoms": "In6–F10", "group": "F", "length_ang": 2.086, "bond_order": 0.41, "charge": -0.74, "hydrogen_bonds_accepted": 0, "angle_from_the_leaving_atom": 81}, {"atoms": "In6–F11", "group": "F", "length_ang": 2.087, "bond_order": 0.42, "charge": -0.74, "hydrogen_bonds_accepted": 0, "angle_from_the_leaving_atom": 173}, {"atoms": "In6–O14", "group": "OH", "length_ang": 2.129, "bond_order": 0.43, "charge": -0.92, "hydrogen_bonds_accepted": 1, "angle_from_the_leaving_atom": 89}], "other_changing_bonds": [{"atoms": "O5–H29", "length_ang": 1.202, "bond_order": 0.42}, {"atoms": "O9–H21", "length_ang": 1.354, "bond_order": 0.31}, {"atoms": "O12–H21", "length_ang": 1.106, "bond_order": 0.54}, {"atoms": "O12–H29", "length_ang": 1.221, "bond_order": 0.41}]}, {"point": "intermediate 3", "what": "an intermediate with the bond whole, and a new group other than water on the metal", "molecules": "In₂H₁₂O₈F₂ + 2 H₂O", "free_energy_at_25_C_kJ_per_mol": {"ωB97M-V": -89.7, "PBE0-D3(BJ)": -72.5, "r²SCAN-D4": -96.7, "LC-ωPBE-D3(BJ)": -82.8, "ωB97M-V in C-PCM": -106.4}, "energy_without_thermal_terms_by_ωB97M-V_kJ_per_mol": -163.1, "centre": "In6", "centre's_charge": 1.62, "centre's_neighbours": [{"atoms": "In6–O5", "group": "OH₂(In), which leaves", "length_ang": 2.373, "bond_order": 0.21, "charge": -0.71, "hydrogen_bonds_accepted": 0}, {"atoms": "In6–O7", "group": "OH₂", "length_ang": 2.218, "bond_order": 0.32, "charge": -0.75, "hydrogen_bonds_accepted": 0, "angle_from_the_leaving_atom": 83}, {"atoms": "In6–O8", "group": "OH₂", "length_ang": 2.239, "bond_order": 0.3, "charge": -0.76, "hydrogen_bonds_accepted": 0, "angle_from_the_leaving_atom": 86}, {"atoms": "In6–O9", "group": "OH", "length_ang": 2.104, "bond_order": 0.5, "charge": -0.95, "hydrogen_bonds_accepted": 1, "angle_from_the_leaving_atom": 89}, {"atoms": "In6–F10", "group": "F", "length_ang": 2.073, "bond_order": 0.43, "charge": -0.73, "hydrogen_bonds_accepted": 0, "angle_from_the_leaving_atom": 171}, {"atoms": "In6–F11", "group": "F", "length_ang": 2.113, "bond_order": 0.38, "charge": -0.69, "hydrogen_bonds_accepted": 1, "angle_from_the_leaving_atom": 87}]}, {"point": "saddle 5", "what": "Between the two ends of its descents, In6–O5 breaks.", "unstable_mode_per_cm": "116i", "that_mode_mostly_changes": ["O5–In6"], "free_energy_at_25_C_kJ_per_mol": {"ωB97M-V": -75.4, "PBE0-D3(BJ)": -59.6, "r²SCAN-D4": -83.1, "LC-ωPBE-D3(BJ)": -68.9, "ωB97M-V in C-PCM": -92.7}, "energy_without_thermal_terms_by_ωB97M-V_kJ_per_mol": -153.6, "centre": "In6", "centre's_charge": 1.61, "centre's_neighbours": [{"atoms": "In6–O5", "group": "OH₂(In), which leaves", "length_ang": 2.669, "bond_order": 0.1, "charge": -0.71, "hydrogen_bonds_accepted": 0}, {"atoms": "In6–O7", "group": "OH", "length_ang": 2.1, "bond_order": 0.48, "charge": -0.91, "hydrogen_bonds_accepted": 1, "angle_from_the_leaving_atom": 83}, {"atoms": "In6–O9", "group": "OH₂", "length_ang": 2.275, "bond_order": 0.28, "charge": -0.75, "hydrogen_bonds_accepted": 0, "angle_from_the_leaving_atom": 89}, {"atoms": "In6–F10", "group": "F", "length_ang": 2.126, "bond_order": 0.37, "charge": -0.69, "hydrogen_bonds_accepted": 1, "angle_from_the_leaving_atom": 84}, {"atoms": "In6–F11", "group": "F", "length_ang": 2.067, "bond_order": 0.44, "charge": -0.73, "hydrogen_bonds_accepted": 0, "angle_from_the_leaving_atom": 174}, {"atoms": "In6–O14", "group": "OH", "length_ang": 2.098, "bond_order": 0.48, "charge": -0.94, "hydrogen_bonds_accepted": 1, "angle_from_the_leaving_atom": 69}]}, "the products' complex"], "barrier_at_25_C_kJ_per_mol": {"ωB97M-V": 52.2, "PBE0-D3(BJ)": 47.6, "r²SCAN-D4": 49.8, "LC-ωPBE-D3(BJ)": 50.3, "ωB97M-V in C-PCM": 59.5}}, "net_reaction": {"about": "That bond's reaction with the neutral reagent, between separate molecules in the continuum with no explicit water, each at 1 mol/L but for water, which is pure. The form of [OH][In]([OH])(<-[OH2])[O][In]([OH])([OH])<-[OH2] that is used has OH(In) and OH(In)(In) in place of the named form's O(In)(In) and OH₂(In), since none was found that is clearly lower by ωB97M-V. Against eight measured equilibria, ωB97M-V's net reactions are 28 kJ/mol (109%) too favourable for the four in which HF replaces a borate's OH, and 6 (47%) off on average for the rest. Against the NBS tables (Wagman et al., J. Phys. Chem. Ref. Data 11, Suppl. 2, 1982), ωB97M-V in SMD hydrates a lone HF 14 kJ/mol (43%) too weakly, and a water 4 kJ/mol (16%) too strongly, which by itself makes the side with HF too high.", "smiles": "F + [OH][In]([OH])(<-[OH2])[O][In]([OH])([OH])<-[OH2] >> [OH][In]([OH])(<-[OH2])[F] + [OH][In]([OH])([OH])<-[OH2]", "free_energy_at_25_C_kJ_per_mol": {"ωB97M-V": -11.5, "PBE0-D3(BJ)": -5.7, "r²SCAN-D4": -6.1, "LC-ωPBE-D3(BJ)": -12.0, "CCSD(T)": -9.9, "ωB97M-V in C-PCM": -0.2}, "energy_without_thermal_terms_by_ωB97M-V_kJ_per_mol": 18.0}, "other_saddles_or_held_points": {"about": "These are the structures' own B3LYP-D4 energies, with no thermal terms, above the reactants' complex. None is on the paths above.", "list": [{"between": ["the products' complex", "intermediate 1"], "is_a_saddle": true, "energy_kJ_per_mol": 30.5, "changing_bonds_ang": ["O–In 3.04"]}, {"between": ["intermediate 1", "an intermediate with the bond whole, and a new group other than water on the metal"], "is_a_saddle": true, "energy_kJ_per_mol": 34.9, "changing_bonds_ang": ["O–H 1.22", "O–H 1.40", "O–H 1.20", "O–H 1.08"]}, {"between": ["the products' complex", "an intermediate with the bond whole, and a new group other than water on the metal"], "is_a_saddle": true, "energy_kJ_per_mol": 36.7, "changing_bonds_ang": ["O–In 3.31"]}]}, "starts_in_the_search": 10177, "series": ["M(OH)₂(H₂O)–OM(OH)₂(H₂O), in which what changes is the element M", "In(OH)₂(H₂O) bound to a metal through O, in which what changes is the group that leaves", "In(OH)₂(H₂O)–OIn(OH)₂(H₂O) with each etchant"], "structures_ang": {"the separate cluster": ["O 0.322 1.838 3.271", "In 0.537 1.237 1.348", "O 1.541 2.060 -0.217", "O 1.267 -0.824 1.585", "O -1.245 0.577 0.370", "In -0.916 -0.709 -1.333", "O 0.227 0.681 -2.341", "O 0.391 -2.078 -0.445", "O -2.656 -1.521 -2.023", "H 0.375 2.805 3.319", "H 1.168 1.620 -1.017", "H 0.954 -1.406 0.780", "H 2.234 -0.898 1.639", "H 0.788 0.245 -3.000", "H -0.058 -2.907 -0.220", "H -1.901 0.219 0.989", "H -3.028 -0.939 -2.705"], "the reactants' complex": ["O 0.337 3.098 0.196", "In 0.640 1.584 1.861", "O -1.436 1.512 2.030", "O 1.961 2.724 2.926", "O 1.328 0.324 0.282", "In -0.167 -0.392 -1.112", "O 1.350 -0.665 -2.734", "O 0.440 -2.438 -0.373", "O -0.618 1.585 -1.654", "F -0.043 -1.818 -4.434", "F -0.445 -2.243 1.984", "O -1.544 -1.451 -2.512", "O 0.763 -0.314 3.114", "O -1.749 -0.547 0.468", "H -0.004 -3.160 -0.846", "H 0.890 -1.163 -3.508", "H 2.320 2.195 3.654", "H 1.860 -0.409 0.630", "H 2.105 -1.210 -2.460", "H 1.164 3.487 -0.131", "H -0.058 2.558 -0.587", "H -1.571 1.708 -1.780", "H -1.825 2.336 1.698", "H 0.137 -2.494 0.595", "H -2.316 -0.914 -2.753", "H -1.021 -1.638 -3.384", "H 0.275 -1.098 2.689", "H 0.395 -0.215 4.006", "H -1.746 0.298 1.031", "H -1.424 -1.241 1.104"], "saddle 1": ["O 1.119 -1.824 -0.575", "In -0.990 -1.546 0.120", "O -0.179 -1.973 2.198", "O -1.529 -3.494 -0.309", "O -0.804 0.513 0.637", "In 0.440 1.958 -0.365", "O -1.614 -0.803 -1.888", "O -0.329 1.358 -2.214", "O 2.336 2.627 -1.478", "F 2.559 0.188 -0.817", "F 0.503 0.298 3.013", "O -0.181 3.809 0.295", "O -3.130 -1.268 0.969", "O 1.888 1.562 1.309", "H 1.163 -2.316 -1.410", "H -1.429 -1.439 -2.597", "H -0.978 -4.102 0.206", "H -0.548 0.547 1.586", "H -1.077 0.057 -2.105", "H 0.352 1.363 -2.904", "H 2.883 3.246 -0.967", "H 2.768 1.735 -1.395", "H -0.845 -2.353 2.792", "H 1.708 -0.996 -0.695", "H -0.802 4.191 -0.343", "H 0.124 -1.095 2.624", "H -3.796 -1.840 0.554", "H -3.469 -0.361 0.882", "H 2.448 0.907 0.834", "H 1.411 1.051 2.045"], "intermediate 1": ["O -0.885 2.190 1.060", "In -0.983 -0.007 1.487", "O -0.799 -2.283 1.590", "O -2.438 0.069 2.952", "O 0.686 -0.113 0.183", "In 0.614 0.520 -1.893", "O 2.917 0.785 -1.533", "O 0.237 2.495 -1.190", "O -1.423 0.043 -2.318", "F 1.172 0.942 -3.850", "F 1.073 -2.781 -0.030", "O 1.165 -1.679 -2.318", "O 0.628 0.284 3.141", "O -2.491 -0.369 -0.101", "H -0.466 2.367 0.119", "H 3.120 0.881 -0.587", "H -2.131 0.622 3.686", "H 1.012 -1.039 0.199", "H 3.282 1.580 -1.956", "H -0.311 2.987 -1.820", "H -1.482 -0.748 -2.874", "H -0.052 -2.586 0.972", "H -0.576 -2.610 2.476", "H -1.756 2.617 1.067", "H 1.150 -2.202 -1.451", "H 2.061 -1.779 -2.678", "H 1.525 0.086 2.823", "H 0.501 -0.275 3.926", "H -2.085 -0.204 -1.063", "H -3.267 0.208 -0.018"], "saddle 2": ["O 1.685 -3.113 1.153", "In 0.376 -1.643 0.478", "O -0.598 -2.507 -1.202", "O 1.900 -0.602 -0.818", "O -1.053 -0.026 0.331", "In -1.352 1.319 -1.261", "O -1.200 -2.414 2.019", "O 1.187 -0.362 2.192", "O -1.376 2.952 0.384", "F 1.570 1.854 -0.898", "F -3.392 1.463 -1.415", "O -0.445 2.557 -2.616", "O -1.262 -0.489 -2.578", "O 0.961 2.235 1.520", "H 1.144 0.619 2.006", "H -2.118 -2.307 1.718", "H 1.879 -0.941 -1.727", "H 1.770 0.413 -0.887", "H 2.115 -0.559 2.397", "H 1.537 2.879 1.958", "H -2.145 2.869 0.971", "H -0.577 2.797 0.958", "H -0.012 -3.124 -1.664", "H 1.514 -3.934 0.668", "H 0.468 2.569 -2.270", "H -1.167 0.429 1.179", "H -1.100 -3.360 2.216", "H -0.638 -0.368 -3.312", "H -0.968 -1.352 -2.071", "H 1.296 2.144 0.570"], "intermediate 2": ["O 0.224 -1.636 -2.261", "In 0.865 -1.860 -0.290", "O 2.976 -1.135 -0.773", "O -1.287 -2.261 0.259", "O 0.616 0.017 0.669", "In -0.850 1.462 -0.058", "O -2.301 0.050 0.644", "O 2.789 1.326 -1.720", "O -0.908 0.663 -2.166", "F 0.785 2.644 -0.659", "F -2.216 2.922 -0.608", "O -2.212 0.615 3.246", "O 1.665 -3.521 0.600", "O -0.669 2.419 2.017", "H 0.988 -1.591 -2.856", "H 2.941 -0.203 -1.150", "H -1.760 -1.358 0.425", "H -1.375 -2.773 1.078", "H 2.046 1.841 -1.305", "H -1.052 3.310 2.062", "H -1.818 0.563 -2.488", "H -0.468 -0.260 -2.258", "H 3.433 -1.681 -1.433", "H 3.587 1.853 -1.564", "H -2.331 0.280 2.310", "H 1.474 0.448 0.801", "H -3.166 0.189 0.231", "H 0.947 -4.099 0.901", "H -1.711 -0.075 3.706", "H -1.208 1.853 2.641"], "saddle 3": ["O 0.982 -0.542 -2.311", "In 1.056 -1.599 -0.503", "O 3.143 -0.676 -0.203", "O -1.075 -2.274 -0.888", "O 0.341 -0.719 1.233", "In -1.505 1.535 -0.107", "O -2.526 -0.162 -0.705", "O -1.826 -0.973 2.653", "O -0.420 1.524 -2.024", "F 0.257 2.074 0.850", "F -2.394 3.329 -0.502", "O 2.689 1.945 -0.223", "O 1.887 -3.481 -0.439", "O -2.505 1.425 1.899", "H 1.874 -0.287 -2.589", "H 3.547 -0.913 0.648", "H -1.685 -1.451 -0.834", "H -1.200 -2.651 -1.772", "H -1.565 -1.091 3.578", "H -2.195 2.100 2.524", "H 0.190 0.679 -2.155", "H 0.159 2.297 -2.121", "H 3.036 0.321 -0.192", "H -0.965 -0.944 2.125", "H 2.640 2.256 -1.140", "H 0.642 0.203 1.310", "H -3.242 -0.345 -0.078", "H 1.183 -4.146 -0.477", "H 1.770 2.041 0.130", "H -2.291 0.525 2.313"], "the products' complex": ["O 1.156 -0.009 -1.326", "In 1.022 -1.699 -0.106", "O 3.342 -1.876 -0.282", "O -1.193 -1.570 -0.036", "O 1.206 -0.461 1.733", "In -1.530 2.178 0.726", "O -2.156 3.667 -0.996", "O -2.127 0.662 -0.649", "O 0.487 2.232 -0.308", "F -0.886 3.951 1.615", "F -3.461 2.370 1.513", "O 0.948 -2.911 -2.112", "O 1.164 -3.531 0.849", "O -0.794 0.921 2.288", "H 2.028 0.052 -1.743", "H 3.737 -2.408 0.429", "H -2.254 4.577 -0.670", "H -1.626 -2.239 -0.589", "H -3.016 3.443 -1.389", "H -1.500 0.335 2.599", "H 0.783 1.327 -0.701", "H 1.196 2.516 0.290", "H 3.808 -1.023 -0.256", "H -1.834 0.885 -1.545", "H 0.479 -3.759 -2.036", "H 1.406 -1.002 2.513", "H -1.591 -0.628 -0.322", "H 0.360 -3.676 1.369", "H 0.505 -2.433 -2.833", "H 0.345 0.112 1.975"], "saddle 4": ["O 1.414 -1.656 0.949", "In -0.564 -1.427 0.313", "O 0.070 -1.303 -1.816", "O -0.673 -3.747 0.189", "O -0.445 0.798 0.469", "In 1.379 2.055 -0.371", "O 2.685 0.548 0.705", "O -1.053 -1.437 2.592", "O -0.121 3.347 -1.268", "F 1.149 3.005 1.472", "F 3.061 3.182 -0.878", "O -2.099 1.992 -0.811", "O -2.594 -1.495 -0.081", "O 1.438 0.772 -2.069", "H 1.862 -2.334 0.422", "H 0.651 -0.429 -1.958", "H -0.185 -4.205 0.893", "H -1.581 -4.093 0.234", "H -1.964 -1.707 2.791", "H -0.484 -2.026 3.115", "H -1.297 2.700 -1.093", "H 0.048 3.436 -2.218", "H -0.685 -1.238 -2.422", "H 2.927 0.843 1.596", "H -2.738 2.467 -0.257", "H -0.501 1.077 1.399", "H 2.194 -0.352 0.821", "H -2.885 -0.613 -0.357", "H -1.364 1.326 -0.099", "H 2.352 0.516 -2.263"], "intermediate 3": ["O 1.570 -1.055 -1.496", "In 0.407 0.633 -1.831", "O 1.086 2.265 -0.739", "O 1.652 1.324 -3.659", "O -0.808 -0.067 0.013", "In 0.183 -0.386 2.145", "O 1.066 1.603 1.716", "O 1.926 -1.233 1.023", "O -0.687 -2.300 2.215", "F 1.242 -0.423 3.927", "F -1.468 0.655 2.954", "O -2.614 1.653 0.826", "O -1.229 0.654 -3.067", "O -1.784 -2.474 -0.154", "H 2.393 -1.021 -2.005", "H 0.536 3.047 -0.902", "H 1.072 1.896 0.723", "H 1.665 0.687 -4.394", "H 1.983 1.672 2.026", "H 2.068 -2.167 1.243", "H -1.401 -2.562 0.776", "H -1.333 -2.341 2.936", "H -1.257 -3.065 -0.713", "H -3.542 1.386 0.738", "H 2.586 1.497 -3.451", "H -2.337 1.366 1.735", "H -1.566 0.578 0.172", "H -1.997 0.333 -2.570", "H -1.233 -0.966 -0.188", "H 1.820 -1.189 -0.001"], "saddle 5": ["O 0.786 -0.638 -2.458", "In 0.895 -1.692 -0.680", "O 2.827 -0.622 -0.291", "O -1.260 -2.288 -0.704", "O 0.090 -0.434 0.925", "In -1.516 1.507 0.043", "O -2.519 -0.099 -0.865", "O -1.629 -1.094 2.732", "O -0.235 1.655 -1.832", "F -2.581 1.163 1.850", "F -2.634 3.154 -0.514", "O 2.499 1.969 -0.107", "O 1.725 -3.490 -0.190", "O 0.155 2.316 1.020", "H 0.156 -1.070 -3.056", "H 3.275 -0.930 0.512", "H -1.819 -1.411 -0.800", "H -1.491 -2.854 -1.458", "H -1.336 -1.023 3.653", "H -2.094 -0.237 2.529", "H 0.166 0.757 -2.104", "H 0.524 2.243 -1.687", "H 2.722 0.381 -0.190", "H -0.478 -0.807 1.680", "H 3.204 2.418 0.382", "H 0.606 0.323 1.269", "H -2.660 0.100 -1.803", "H 1.028 -4.161 -0.130", "H 1.649 2.166 0.390", "H -0.056 2.698 1.884"]}, "run_times": ["search by a learned potential (OrbMol-v2) plus a model of solvation (30 atoms): 1,028 s on 32 vCPUs (AMD EPYC).", "convergence of saddles, with the descents to their ends, by B3LYP-D4 in C-PCM water, in PySCF, 12 runs (30 atoms): 440 to 1,233 s each on 16 vCPUs (AMD EPYC, Intel Xeon).", "relaxation of the lowest candidates by B3LYP-D4 in C-PCM water, in PySCF, 12 runs (30 atoms): 88 to 749 s each on 16 vCPUs (AMD EPYC, Intel Xeon).", "search by a learned potential (OrbMol-v2) plus a model of solvation, 7 runs (13 to 30 atoms): 74 to 2,800 s each on 16 vCPUs (AMD EPYC, Intel Xeon).", "vibrations by B3LYP-D4 in C-PCM water, in PySCF, 14 runs (30 atoms): 786 to 1,601 s each on 32 vCPUs (AMD EPYC, Intel Xeon).", "def2-TZVPD single points in PySCF, in four functionals in SMD water, and in ωB97M-V also in C-PCM and a vacuum, 23 runs (30 atoms): 856 to 1,517 s each on 8 vCPUs (AMD EPYC, Intel Xeon).", "relaxation of the lowest candidates by B3LYP-D4 in C-PCM water, in PySCF, 2 runs (17 atoms): 216 to 218 s each on 8 vCPUs (AMD EPYC, Intel Xeon).", "vibrations by B3LYP-D4 in C-PCM water, in PySCF, 2 runs (17 atoms): 328 to 355 s each on 16 vCPUs (AMD EPYC).", "def2-TZVPD single points in PySCF, in four functionals in SMD water, and in ωB97M-V also in C-PCM and a vacuum, 7 runs (2 to 17 atoms): 11 to 475 s each on 4 vCPUs (AMD EPYC).", "relaxation of the lowest candidates by B3LYP-D4 in C-PCM water, in PySCF, 6 runs (2 to 13 atoms): 12 to 154 s each on 4 vCPUs (AMD EPYC, Intel Xeon).", "vibrations by B3LYP-D4 in C-PCM water, in PySCF, 5 runs (2 to 13 atoms): 7 to 196 s each on 4 vCPUs (AMD EPYC).", "search by a learned potential (OrbMol-v2) plus a model of solvation, 3 runs (2 to 10 atoms): 11 to 211 s each on 4 vCPUs (AMD EPYC)."]}